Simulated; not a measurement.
{"formula": "MgCdBr4", "space_group": "R-3m", "property": "refractive index and optical absorption", "method": {"name": "r²SCAN+rVV10 by independent particles, moved to HSE06's gap, without excitons, local fields, phonons or spin–orbit coupling", "program": "dft", "known_error": "In our tests on 54 crystals with direct gaps over 1.2 eV, it missed the refractive index measured below the gap by 3% on average, while Abbe numbers were about a quarter too high, and absorption near the edge was often only half the measured."}, "notes": ["Local fields would lower the index and the absorption most for light polarised perpendicular to its layers. In our tests on four layered semiconductors, that index less the one within the layers was 0.2 to 0.6 too high, so a large birefringence may be half the real one, and a small one many times too small or of the wrong sign.", "The onsets rest on HSE06's gap, which is too narrow in such halides, and leave out excitons, which lower a real edge and so take back part of that error. In our tests on five, that gap lay from 1.5 eV under the measured edge of absorption to 0.3 above it.", "The remaining notes are on the crystal's structure and ground state.", "The gap of a halide in r²SCAN+rVV10 is typically 25 to 35% too narrow, by our tests."], "caution": "Some of these results are doubtful; see the notes after them.", "values": {"refractive_index_at_long_wavelengths": 1.92, "electronic_permittivity": 3.68, "refractive_index_at_589_nm": 1.96, "refractive_index_at_589_nm_by_polarisation": {"across c": 1.97, "along c": 1.94}, "birefringence_at_long_wavelengths": 0.022, "birefringence_at_589_nm": 0.024, "abbe_number": 30, "onset_of_direct_absorption_at_1_per_μm_eV": 4.71, "onset_above_band_gap_eV": 0.2, "onset_of_direct_absorption_at_10_per_μm_eV": 5.18, "direct_absorption_at_589_nm_per_μm": 0, "efficiency_of_an_ideal_solar_cell_0.5_μm_thick_by_direct_absorption_percent": 0.0}, "structure": {"cell": {"a": 3.902, "c": 37.805}, "sites": [["Mg", "3a", 0, 0, 0], ["Cd", "3b", 0, 0, 0.5], ["Br", "6c", 0, 0, 0.1242], ["Br", "6c", 0, 0, 0.2944]], "relaxed_in": "r²SCAN+rVV10", "starting_structure": "a calculated one, made by putting other elements into a structure from the Materials Project or the Crystallography Open Database and relaxing it with the learned potential PET-OMat"}, "ground_state": {"method": "r²SCAN+rVV10", "program": "dft", "energy_above_hull_meV_per_atom": 5, "magnetic_order": "none"}, "notes_on_the_results": {"notes": ["Every transition is moved up by 0.61 eV, which makes the least direct gap 4.51 eV, as in HSE06. That is also its band gap.", "The transition across r²SCAN+rVV10's least direct gap, at Γ, is forbidden or nearly so: its Kane energy 2|p|²/m is under 0.01 eV. The first transition at that point whose mean Kane energy is 1 eV or more lies 0.15 eV higher.", "Some polarisation reaches 1 per μm at 4.66 eV, and at 4.87 eV all of them do, a spread of 0.20 eV. By axis, it is first reached at 4.87 eV across c and 4.66 eV along c.", "Up to 12 eV, the mean ε₂, smoothed by 0.1 eV, has peaks of 3.7 at 6.5 eV, 6.1 at 8.0 eV, 6.8 at 8.7 eV and 7.0 at 10.1 eV.", "Spin–orbit coupling, which is left out, narrows the least direct gap by 0.18 eV, and may move the onsets by as much."]}, "run_times": {"this_property": ["HSE06 single point with band energies (6 atoms, 49 k-points, bands at 3 k-points): 7 s on 16 vCPUs (AMD EPYC).", "r²SCAN+rVV10 single point with independent-particle optics (6 atoms, 98 k-points, 60 bands, k·p interpolation between the k-points): 26 s on 4 vCPUs (AMD EPYC).", "r²SCAN+rVV10 single point with independent-particle optics (6 atoms, 98 k-points, 1 k-point for the optics, 16 empty bands): 12 s on 4 vCPUs (AMD EPYC).", "Together these used 4.4 vCPU-minutes."]}}